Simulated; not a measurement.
{"series": "TaH3Cp2* + H* → TaH2Cp2* + H2* (Cp is cyclopentadienyl, C5H5), on the clean faces of conductors", "what_changes": "the face", "about": "These values are gathered from the members' own records, and the series may have further members that aren't given here. A pair of members is compared in the methods that have both. The methods disagree on it if two put it in opposite orders, each by more than any stated margin, and it's otherwise too close to tell if one is within that margin. Signs are counted likewise. A percentage is null where the mean size is within the margin. Agreement between methods doesn't show that they're right.", "quantities": [{"quantity": "the barrier, as the rise from the reactants to the highest of them, the top and the products, in eV", "methods_and_checks": ["Plane-wave PAW DFT. rev-vdW-DF2 made the structures and vibrations, from starts that learned potentials proposed, and r²SCAN+rVV10, optB88-vdW and RPBE are single points on those structures. optB88-vdW is close kin to rev-vdW-DF2, so their agreement shows little, and RPBE has no dispersion, so it binds large fragments too weakly. A star marks what is adsorbed. Each fragment is alone in its cell on a clean face, where a film that grows is crowded and rough. Energies are electronic, with no zero-point energy unless they say so. Against 15 barriers of small molecules on Ru, Rh, Ir and NiAl, derived from measurements (three are those of functionals that match molecular beams, one of them RPBE), the mean absolute error was 0.41 eV (46% of the mean size) in rev-vdW-DF2, 0.50 (55%) in r²SCAN+rVV10, 0.35 (39%) in optB88-vdW and 0.16 (18%) in RPBE. On average rev-vdW-DF2 put the 7 from the gas 0.56 eV (77%) too low, the 5 splittings on the surface 0.29 eV (31%) too low and the 3 recombinations 0.28 eV (22%) too high. In rev-vdW-DF2, 29 differences between them of over 0.2 eV (0.87 on average) were 58% off, and 86% had the right sign. So rev-vdW-DF2 missed our pass mark (0.2 eV and 25%, with differences under 50% off and 85% right in sign). RPBE met it. Trends between faces are barely tested. No measured case had a halogen, a precursor or a large ligand, or was on Mo or a silicide. In all 26 whole reactions that were checked against tabulated enthalpies (of metal halides, carbonyls and RuO₄), all four methods put the way from the gaseous precursor to the film too far uphill, by a mean 1.6 to 1.9 eV a molecule (47% to 57% of the mean size). Their spread doesn't show this error, and how it's shared among the steps is unknown."], "members": [{"member": "TaSi₂(10-12)", "note": "TaH3Cp2* is taken as it lands from the gas, with no full bond from its Ta to the slab. A form with one may be much lower, and may be the one in which it lands on another face.", "rev-vdW-DF2": 0.96, "r²SCAN+rVV10": 1.07, "optB88-vdW": 0.98, "RPBE": 0.96}, {"member": "ε-TaN(10-11)", "note": "On the lowest proposed path DFT found no saddle, and its products relaxed straight back to the reactants. The path may rise further, so the barrier is a lower bound for it. TaH3Cp2* has a ring that lies on the slab, and holds its Ta by only one carbon, so it's well on the way to splitting. TaH2Cp2* has a ring that lies on the slab, and holds its Ta by only one carbon, so it's well on the way to splitting. ", "r²SCAN+rVV10": 3.2, "optB88-vdW": 2.87, "RPBE": 2.38}]}]}